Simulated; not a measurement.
{"formula": "Zr2CuGa3", "space_group": "Fmmm", "property": "relaxed structure and formation energy", "method": {"name": "r²SCAN", "program": "dft", "known_error": "On alloys and other crystals with few anions or none in our tests, it missed measured formation enthalpies by 0.05 eV per atom and volumes by 1.5% on average. Its competing phases and elements may have used any of our builds. Put on one zero, their energies agreed within 0.13 meV per atom in nine of ten, but about one magnetic run in fifty ended in another state."}, "notes": ["A learned potential took the relaxation's first steps, and DFT finished it. No distortion of lower symmetry was looked for, except any that an order of spins or orbitals brings, so the crystal may be unstable against one.", "The hull is built from a list of measured and predicted phases of these elements, in the same method. Most of those were relaxed by a learned potential and then loosely by DFT, which in a few left the potential's cell as it was.", "In our tests the cohesive energies of 22 transition metals missed by 0.4 eV per atom on average, and a compound carries its elements' errors in proportion.", "The states at the Fermi level are averaged over about 0.1 eV.", "A label such as Zr1 counts that element's sites, in the structure's order.", "The formation energy is relative to ω-Zr (lower in r²SCAN than its usual form), fcc Cu and α-Ga."], "structure": {"cell": {"a": 6.569, "b": 8.435, "c": 14.625}, "sites": [["Zr", "8f", 0.25, 0.25, 0.25], ["Zr", "8g", 0.2494, 0, 0], ["Cu", "8i", 0, 0, 0.3335], ["Ga", "8i", 0, 0, 0.1701], ["Ga", "16m", 0, 0.2449, 0.415]], "relaxed_in": "r²SCAN", "before_relaxation": {"source": "a calculated one from the Alexandria database", "space_group": "Fmmm", "cell": {"a": 6.561, "b": 8.536, "c": 14.802}, "sites": [["Zr", "8f", 0.25, 0.25, 0.25], ["Zr", "8g", 0.249, 0, 0], ["Cu", "8i", 0, 0, 0.3333], ["Ga", "8i", 0, 0, 0.1699], ["Ga", "16m", 0, 0.2445, 0.4147]]}}, "values": {"formation_energy_eV_per_atom": -0.575, "energy_above_hull_meV_per_atom": 20, "cohesive_energy_eV_per_atom": 4.54, "band_gap_eV": 0.0, "states_at_fermi_level_per_eV_per_atom": 0.34, "unenhanced_sommerfeld_coefficient_mJ_per_K2_per_mol_of_atoms": 0.81, "density_g_per_cm3": 7.46, "volume_Å3_per_atom": 16.88, "magnetic_order": "none", "dimensions_of_bonding": 3, "is_polar": false, "nearest_neighbours_Å": {"Cu–Ga": 2.38, "Zr–Ga": 2.92}, "neighbours": {"Zr1": "8 Ga at 2.92 Å, 4 Cu at 2.94 Å and 2 Zr at 3.28 Å", "Zr2": "10 Ga (4 at 2.92 and 6 at 2.98 Å), 2 Cu at 2.94 Å and 2 Zr at 3.28 and 3.29 Å", "Cu": "3 Ga (2 at 2.38 and 1 at 2.39 Å) and 6 Zr at 2.94 Å", "Ga1": "1 Cu at 2.39 Å, 2 Ga at 2.49 Å and 6 Zr (4 at 2.92 and 2 at 2.98 Å)", "Ga2": "1 Cu at 2.38 Å, 2 Ga at 2.49 Å and 6 Zr (4 at 2.92 and 2 at 2.98 Å)"}, "lowest_mixture_of_other_formulas": [{"formula": "Zr3Cu4Ga4", "space_group": "Immm", "share_of_atoms": 0.458, "formation_energy_eV_per_atom": -0.483, "structure_is_from": "Alexandria"}, {"formula": "Zr3Ga5", "space_group": "Cmcm", "share_of_atoms": 0.333, "formation_energy_eV_per_atom": -0.673, "structure_is_from": "the Materials Project"}, {"formula": "Zr2Ga3", "space_group": "Fdd2", "share_of_atoms": 0.208, "formation_energy_eV_per_atom": -0.686, "structure_is_from": "the Materials Project"}], "energy_above_that_mixture_meV_per_atom": 13}, "notes_on_the_results": {"notes": ["The crystal lies 20 meV per atom above another structure of this formula, one from the Materials Project in space group Cm. That structure has a formation energy of −0.595 eV per atom and 16.8 Å³ per atom, and is listed with 6 atoms in its primitive cell. On its own mesh of k-points, that structure's gap is zero in r²SCAN.", "No lower state came from starting with parallel spins."]}, "run_times": {"relaxation_and_ground_state": ["The learned potential PET-MAD, first guess at the structure, which DFT may not use (12 atoms): 14 s on 4 vCPUs (AMD EPYC).", "r²SCAN single point, 4 runs (12 atoms): from 17 s (189 k-points, light settings) to 33 s (189 k-points, spin-polarised, light settings) on 4 vCPUs (Intel Xeon), summing to 92 s.", "r²SCAN single point (12 atoms, 504 k-points): 11 s on 16 vCPUs (Intel Xeon).", "r²SCAN relaxation, 2 runs (12 atoms): 15 s (189 k-points, 6 steps) and 17 s (504 k-points, 4 steps) on 16 vCPUs (Intel Xeon).", "r²SCAN single point with band energies (12 atoms, 240 k-points, bands at 195 k-points): 16 s on 16 vCPUs (Intel Xeon).", "Together these used 23 vCPU-minutes."]}}